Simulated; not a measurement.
{"formula": "SrAg2F6", "space_group": "Cmcm", "property": "magnetic ground state among collinear orders", "method": {"name": "r²SCAN", "program": "dft", "known_error": "On insulators without a U in our tests, it told rightly whether a magnet has a net moment or is an antiferromagnet in 124 of 135, missed measured ordered moments by 0.4 μB on average, and gave an order to 9 of 22 that really have none. Its competing phases and elements may have used any of our builds. Put on one zero, their energies agreed within 0.13 meV per atom in nine of ten, but about one magnetic run in fifty ended in another state."}, "notes": ["The moments are spins alone, and a site's is that within a sphere whose radius is about 0.4 of its atom's shortest bond.", "A label such as F1 counts that element's sites, in the structure's order."], "caution": "Some of these results are doubtful; see the notes after them.", "structure": {"cell": {"a": 11.743, "b": 8.568, "c": 5.717}, "sites": [["Ag", "8g", 0.2359, 0.1071, 0.25], ["Sr", "4c", 0, 0.7993, 0.25], ["F", "8e", 0.1191, 0, 0], ["F", "16h", 0.1447, 0.3242, 0.5057]], "relaxed_in": "r²SCAN", "starting_structure": "a calculated one from the Alexandria database"}, "values": {"magnetic_order": "antiferromagnetic", "kind_of_order_is_decided_in_this_method": true, "net_moment_μB_per_formula_unit": 0.0, "site_moments_μB": {"Ag": [0.55, -0.55], "F1": [0.12, -0.12, 0.0], "F2": [0.15, -0.15]}, "list_of_orders": [{"order": "the ground state's order (spins opposed in half of the Ag–Ag pairs at 3.39 Å, half at 3.78 Å, all at 4.29 Å and all at 5.54 Å)", "energy_meV_per_magnetic_atom": -3.0}, {"order": "spins opposed in half of the Ag–Ag pairs at 3.39 Å, half at 3.78 Å, none at 4.29 Å and all at 5.54 Å", "energy_meV_per_magnetic_atom": -2.0}, {"order": "spins opposed in half of the Ag–Ag pairs at 3.39 Å, half at 3.78 Å, all at 4.29 Å and none at 5.54 Å", "energy_meV_per_magnetic_atom": -1.6}, {"order": "spins opposed in none of the Ag–Ag pairs at 3.39 Å, none at 3.78 Å, none at 4.29 Å and all at 5.54 Å", "energy_meV_per_magnetic_atom": -1.5}, {"order": "spins opposed in all of the Ag–Ag pairs at 3.39 Å, none at 3.78 Å, all at 4.29 Å and all at 5.54 Å", "energy_meV_per_magnetic_atom": -0.1}, {"order": "parallel spins", "energy_meV_per_magnetic_atom": 0}]}, "ground_state": {"method": "r²SCAN", "program": "dft", "energy_above_hull_meV_per_atom": 102}, "notes_on_the_results": {"notes": ["By their coarse meshes of k-points, the list's energies can be several meV off.", "The crystal's relaxation began in space group C2/c with 18 atoms in the primitive cell, and ended within 0.03 Å of the higher symmetry of space group Cmcm.", "Spins are opposed in half of the Ag–Ag pairs at 3.40 Å and in half at 3.78 Å.", "This is the lowest state found from 15 collinear starts. The list's distances and energies, per Ag, are from rougher runs with fewer k-points, on the structure relaxed from parallel spins. With the two compared states relaxed and with the full k-points, this state lies 3.1 meV per Ag below parallel spins. The list leaves out further states, from −1.2 up.", "Without a U, the gap in r²SCAN of a compound with moments on an open d shell can be several times too narrow."]}}